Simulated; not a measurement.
{"formula": "BaCaGa2", "space_group": "Cmcm", "property": "plasma frequency and Fermi velocity", "method": {"name": "r²SCAN", "program": "The DFT code and BoltzTraP2 26.3.1", "known_error": "In our tests on 28 metals, its plasma frequencies missed the measured ones by 13% in the median and were mostly too high, most of all in the magnets Fe and FeSn, at 1.7 and 2.6 times the measured."}, "notes": ["BoltzTraP2 interpolated the bands from 6398 irreducible k-points. The sums over the Fermi surface are at 300 K, without spin–orbit coupling. The plasma frequency is Drude's, unscreened. All electrons are taken to have one mean free path λ, which isn't calculated. Correlations that make electrons heavier are left out."], "caution": "Some of these results are doubtful; see the notes after them.", "values": {"plasma_frequency_eV": 1.44, "rms_fermi_velocity_1e5_m_per_s": 3.36, "resistivity_times_mean_free_path_1e-16_ohm_m2": 84.0, "lowest_plasma_frequency_eV": 0.96, "highest_plasma_frequency_eV": 1.68, "resistivity_times_mean_free_path_along_best_axis_1e-16_ohm_m2": 63.8, "resistivity_times_mean_free_path_along_worst_axis_1e-16_ohm_m2": 168}, "structure": {"cell": {"a": 4.35, "b": 17.031, "c": 7.489}, "sites": [["Ba", "4c", 0, 0.1018, 0.25], ["Ca", "4c", 0, 0.3636, 0.25], ["Ga", "8f", 0, 0.252, 0.5832]], "relaxed_in": "r²SCAN", "starting_structure": "a calculated one from the Alexandria database"}, "ground_state": {"method": "r²SCAN", "program": "dft", "energy_above_hull_meV_per_atom": 31, "magnetic_order": "none"}, "notes_on_the_results": {"notes": ["The plasma frequency is 1.68 eV along c, 1.57 along a and 0.96 along b, with a root mean square of 1.44. On their own k-mesh, these sums have 0.24 states per eV and atom at the Fermi level.", "The resistivity times λ is 63.8 × 10⁻¹⁶ Ω m² along c, 70.8 along a and 168 along b, with a harmonic mean of 84.0.", "In this method it has few carriers, whose number rests on a slight overlap of the bands, so these figures are only rough."]}, "run_times": {"this_property": ["r²SCAN single point with band energies, 13 runs (8 atoms, 162 k-points): from 6 s (bands at 136 k-points) to 64 s (bands at 2,133 k-points) on 16 vCPUs, summing to 4.4 min.", "BoltzTraP2, band interpolation and Boltzmann transport, 5 runs (8 atoms): from 3 s (7 bands, 80 irreducible k-points) to 32 s (7 bands, 2,352 irreducible k-points) on 4 vCPUs (AMD EPYC), summing to 46 s.", "BoltzTraP2, band interpolation and Boltzmann transport (8 atoms, 7 bands, 6,398 irreducible k-points): 3.5 min on 32 vCPUs (AMD EPYC).", "Together these used 3.1 vCPU-hours."]}}